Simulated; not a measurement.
{"formula": "CaMn2O4", "space_group": "Pnma", "property": "relaxed structure and formation energy", "method": {"name": "r²SCAN+U (U = 1.7 eV on Mn)", "program": "dft", "known_error": "On oxides and halides with a U in our tests, it missed measured formation enthalpies by 0.03 eV per atom and volumes by 1% on average. Its competing phases and elements may have used any of our builds. Put on one zero, their energies agreed within 0.13 meV per atom in nine of ten, but about one magnetic run in fifty ended in another state."}, "notes": ["A learned potential took the relaxation's first steps, and DFT finished it. No distortion of lower symmetry was looked for, except any that an order of spins or orbitals brings, so the crystal may be unstable against one.", "The hull is built from a list of measured and predicted phases of these elements, in the same method. Most of those were relaxed by a learned potential and then loosely by DFT, which in a few left the potential's cell as it was.", "The energies of the metals with a U, and of O₂, F₂ and Cl₂, each have a shift that is fitted to measured formation enthalpies.", "A label such as Mn1 counts that element's sites, in the structure's order.", "The formation energy is relative to fcc Ca, Mn's fitted energy and O₂'s fitted energy.", "In our tests on oxides, the gap in r²SCAN with a U missed measured ones by 0.5 eV on average, and was about as often too wide as too narrow.", "r²SCAN+U can choose the wrong magnetic order, or give one to a crystal that really has none."], "caution": "Some of these results are doubtful; see the notes after them.", "values": {"formation_energy_eV_per_atom": -2.417, "energy_above_hull_meV_per_atom": 52, "band_gap_eV": 0.28, "gap_is_direct": true, "least_direct_gap_eV": 0.28, "density_g_per_cm3": 4.76, "volume_Å3_per_atom": 10.66, "magnetic_order": "antiferromagnetic", "kind_of_order_is_decided_in_this_method": true, "net_moment_μB_per_formula_unit": 0.0, "dimensions_of_bonding": 3, "is_polar": false, "nearest_neighbours_Å": {"Mn–O": 1.9, "Ca–O": 2.38}, "neighbours": {"Ca": "8 O at 2.38 to 2.52 Å", "Mn1 and Mn2": "6 O at 1.90 to 2.17 Å [MnO₆ octahedron, uneven bonds, angles 82 to 101°]", "O1 and O4": "3 Mn at 1.90 to 2.11 Å and 2 Ca at 2.39 to 2.52 Å", "O2": "3 Mn (1 at 1.93 and 2 at 2.17 Å) and 2 Ca at 2.46 Å", "O3": "3 Mn (1 at 1.90 and 2 at 2.13 Å) and 2 Ca at 2.38 Å"}, "shortest_distances_of_other_pairs_Å": {"Ca–Mn": 2.94, "Mn–Mn": 3.02, "Ca–Ca": 3.11}, "lowest_mixture_of_other_formulas": [{"formula": "Mn3O4", "space_group": "I4_1/amd", "share_of_atoms": 0.5, "formation_energy_eV_per_atom": -2.061}, {"formula": "Ca2MnO4", "space_group": "I4_1/acd", "share_of_atoms": 0.5, "formation_energy_eV_per_atom": -2.784, "structure_is_from": "the Materials Project"}], "energy_above_that_mixture_meV_per_atom": 5}, "measured": ["Measured on CaMn2O4 (marokite, Pbcm): density 4.63 g/cm³ (single crystal, X-ray density).", "Measured on CaMn2O4 (marokite, Pbcm): density 4.64 g/cm³ (measured specific gravity).", "Measured on CaMn2O4 (Pbcm): volume 10.82 Å³/atom (20 K, diffraction).", "Measured on CaMn2O4 (Pbcm): volume 10.91 Å³/atom (300 K, diffraction)."], "structure": {"cell": {"a": 9.083, "b": 3.108, "c": 10.573}, "sites": [["Ca", "4c", 0.2431, 0.25, 0.1589], ["Mn", "4c", 0.0639, 0.25, 0.3908], ["Mn", "4c", 0.0784, 0.25, 0.8959], ["O", "4c", 0.0862, 0.25, 0.5692], ["O", "4c", 0.2805, 0.25, 0.838], ["O", "4c", 0.3875, 0.25, 0.5305], ["O", "4c", 0.4843, 0.25, 0.2764]], "relaxed_in": "r²SCAN+U (U = 1.7 eV on Mn)", "before_relaxation": {"source": "a calculated one from the Materials Project", "space_group": "Pnma", "cell": {"a": 9.222, "b": 3.141, "c": 10.705}, "sites": [["Ca", "4c", 0.2433, 0.25, 0.1568], ["Mn", "4c", 0.0639, 0.25, 0.389], ["Mn", "4c", 0.0805, 0.25, 0.8952], ["O", "4c", 0.0872, 0.25, 0.5701], ["O", "4c", 0.2826, 0.25, 0.8356], ["O", "4c", 0.3868, 0.25, 0.5291], ["O", "4c", 0.481, 0.25, 0.2791]]}}, "notes_on_the_results": {"notes": ["Through its 8 O, Ca shares faces with 2 Ca and 2 Mn, edges with 5 Mn, and corners with 2 Ca and 8 Mn. Through its 6 O, Mn1 shares faces with 2 Ca, edges with 4 Mn, and corners with 6 Ca and 4 Mn (Mn–O–Mn 122 to 132°). Through its 6 O, Mn2 shares edges with 5 Ca and 4 Mn, and corners with 2 Ca and 4 Mn (Mn–O–Mn 122 to 132°).", "The crystal lies 52 meV per atom above another structure of this formula, a measured one (COD 9012372) in space group Pbcm. That structure has a formation energy of −2.469 eV per atom and 10.9 Å³ per atom, and is listed with 28 atoms in its primitive cell. On its own mesh of k-points, that structure's gap is 2.2 eV in r²SCAN+U (a full calculation may find another magnetic order, and a gap that differs by about 1 eV).", "Occupations of the d shells' natural orbitals, out of 1 for each spin, with U = 1.7 eV on Mn: Mn1, majority 1.00, 0.99 × 3, 0.51 and minority 0.23, 0.15, 0.09, 0.07, 0.05; Mn2, majority 1.00 × 2, 0.99, 0.97, 0.49 and minority 0.24, 0.16, 0.08 × 2, 0.05.", "The electrons with a U may settle in several states, and this is the lowest that a search found in this cell.", "The band gap is direct, at Γ."]}, "run_times": {"relaxation_and_ground_state": ["The learned potential PET-OMat, first guess at the structure, which DFT may not use (28 atoms): 8 s on 4 vCPUs (AMD EPYC).", "r²SCAN+U single point, 4 runs (28 atoms, spin-polarised): from 33 s (20 k-points, light settings) to 75 s (32 k-points) on 4 vCPUs (Intel Xeon), summing to 3.2 min.", "r²SCAN+U single point, 57 runs (spin-polarised): from 10 s to 1.8 min (both of those: 28 atoms, 72 k-points, light settings) on 16 vCPUs, summing to 30 min.", "r²SCAN+U search for the lowest filling of the orbitals, 2 runs (28 atoms, spin-polarised, light settings): 64 s (12 k-points) and 2.0 min (10 k-points) on 4 vCPUs (Intel Xeon).", "r²SCAN+U relaxation, 7 runs (28 atoms, spin-polarised): from 23 s (120 k-points, 6 steps) to 78 s (72 k-points, 7 steps) on 16 vCPUs, summing to 5.8 min.", "r²SCAN+U single point with band energies, 2 runs (28 atoms, 120 k-points, spin-polarised): 41 s (bands at 4 k-points) and 2.2 min (bands at 102 k-points) on 16 vCPUs (Intel Xeon).", "Together these used 11 vCPU-hours."]}}